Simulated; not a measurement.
{"formula": "K2CaSi2O5(CO3)", "space_group": "P6_322", "property": "spin–orbit splittings at the band edges", "method": {"name": "r²SCAN with spin–orbit coupling", "program": "dft", "known_error": "In our tests on 11 semiconductors with no atom heavier than tellurium, r²SCAN's split-off energies were typically 5% under the measured ones (in Carrier and Wei, arXiv:cond-mat/0403409), while its gaps are usually too narrow, and its spin splittings have had only one test against measurement (Sakano et al., arXiv:1205.3005)."}, "notes": ["The bands, and so the gap, were made self-consistent with spin–orbit coupling, with no atom moved.", "The remaining notes are on the crystal's structure and ground state.", "The gap in r²SCAN is typically 20 to 30% too narrow, by our tests."], "structure": {"cell": {"a": 5.035, "c": 17.917}, "sites": [["K", "4e", 0, 0, 0.1296], ["Ca", "2c", "1/3", "2/3", 0.25], ["Si", "4f", "1/3", "2/3", 0.0337], ["C", "2d", "1/3", "2/3", 0.75], ["O", "4f", "1/3", "2/3", 0.1216], ["O", "6g", 0.4037, 0, 0], ["O", "6h", 0.8138, 0.6276, 0.25]], "relaxed_in": "r²SCAN", "starting_structure": "a calculated one from the Open Quantum Materials Database"}, "values": {"r²SCAN_gap_without_the_coupling_eV": 4.55, "r²SCAN_gap_with_the_coupling_eV": 4.55, "valence_top_at": "Γ", "conduction_bottom_at": "Γ", "valence_spin_splitting_meV": 0, "conduction_spin_splitting_meV": 0, "conduction_spin_splitting_coefficient_α_eV_Å": "under 0.05"}, "ground_state": {"method": "r²SCAN", "program": "dft", "energy_above_hull_meV_per_atom": 0, "magnetic_order": "none"}, "notes_on_the_results": {"notes": ["Without the coupling, neither edge is a threefold level that lies clear of the other bands, so no split-off energy is given.", "Spins at the valence edge: the band's two branches lie within 1 meV of each other. At Γ the level is fourfold, or nearly, so no one linear coefficient describes it.", "Spins at the conduction edge: the band's two branches lie within 1 meV of each other. Near Γ they have no splitting that is linear in k, or one with a coefficient under 0.05 eV Å."]}, "run_times": {"this_property": ["r²SCAN+SOC single point with band energies (28 atoms, 50 k-points, with a search for the band edges over many further k-points): 62 s on 16 vCPUs (AMD EPYC)."]}}